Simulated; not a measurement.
{"material": "Sb(0001) on TiO₂-ended SrTiO₃(001) (cubic perovskite structure)", "family": "metal films on oxides and halides", "design": {"metal": "Sb(0001)", "substrate": "SrTiO3(001):TiO2"}, "interface": "Sb(0001) on TiO₂-ended SrTiO₃(001) (cubic perovskite structure)", "metal_structure": "α-arsenic", "model": "A clean film on a clean face, at 0 K. It is strained to a common cell with at least six of its atoms to a layer, and never to a smaller one or a multiple of that, even where the two lattices match, so it usually meets the face at many different sites. The work of adhesion is the work to part them, or twice the metal's surface energy if that is less. The contact angle follows from it by the Young–Dupré equation.", "method": "r²SCAN+rVV10 with PAW, in the DFT code. The learned potential PET-MAD searched for the face's reconstruction and the film's placing, and DFT relaxed the lowest that it found, with the ceramic's lower half held and the film's outer layers rigid. There is no dipole correction. The metal's surface energy is for the film's own strain, by r²SCAN+rVV10, with its own PAW datasets and a smooth cutoff centred on 300 eV. The crystal was strained in the plane as the film is, and its planes' spacing was relaxed. A slab of eight such planes, with one cell in the plane and so no room to reconstruct, was relaxed along its normal, and counted from that crystal. Left free, its planes had moved sideways by under 0.5 Å. With no strain that method gives 0.29 J/m², against 0.30 at 450 eV in the DFT code. Each material's crystal and the ceramic's surface energy were calculated once beforehand, and aren't among this design's timed runs. The crystals are from the DFT code, and a surface energy whose method isn't given above is from the DFT code.", "check_against_measurements": {"summary": "The work of adhesion was compared with published wetting, mostly read at second hand (Harding 1970, Ogino 1973, Li 1992, Gladkikh 2015, and others). Nearly all is of liquid drops, whose works were divided by 0.78, the median ratio of the liquids' measured tensions to the calculated surface energies. On 46 pairs, changes were 0.73 J/m² off, against 0.84 for predicting none, but changes of substrate alone were no better than predicting none, and Fe, Co and Ni on silica came out about 1 J/m² too low. So the least change is supported only for a change of metal. A single contact angle, fitted to all pairs, does better, at 0.60. Pairs that reacted in the laboratory were left out, though some are allowed here, such as Ti on MgO. The angle was not scored, and the height and the barrier are unchecked. Three pairs that were found later, on Y₂O₃ and BaTiO₃, were missed by 0.4 to 0.6 J/m², and leave those figures nearly as they are. Only 16 of the listed crystals were compared, so the rest are unchecked, as are films of Sb, Bi and compounds.", "properties": {"work of adhesion": {"bar": "missed, with an error in a change of 0.73 J/m² where at most 0.45 was allowed, and 73% of signs right where 80% were needed", "least_change_taken_as_resolved": "0.8 J/m²"}}, "failed": {"a work of adhesion's change between two substrates": "an error in a change of 0.68 J/m², against a bar of 0.45 and 0.60 for predicting no change"}}, "warnings": ["There is no Hubbard U, and no spin unless the metal is a magnet, so electrons that pass to the oxide's cations are poorly described."], "caution": "Some of these results are doubtful; see the notes after them.", "work_of_adhesion_J_per_m2": 0.42, "work_to_part_J_per_m2": 0.42, "work_to_part_before_sides_relax_J_per_m2": 0.44, "work_to_part_by_PET_MAD_J_per_m2": 0.18, "given_back_as_sides_relax_J_per_m2": {"film": 0.0, "ceramic": 0.01}, "contact_angle_degrees": 78, "metal_surface_energy_J_per_m2": 0.35, "ceramic_surface_energy_mean_of_both_faces_J_per_m2": 1.43, "first_layer_above_highest_ceramic_atom_angstrom": 2.98, "first_layer_to_nearest_ceramic_atom": {"Sb–Sr": {"least_angstrom": 5.21, "mean_angstrom": 5.34, "film_atoms": 7, "film_atoms_near_the_least": 6, "near_means_within_angstrom": 0.35}, "Sb–O": {"least_angstrom": 3.09, "mean_angstrom": 3.27, "film_atoms": 7, "film_atoms_near_the_least": 6, "near_means_within_angstrom": 0.35}, "Sb–Ti": {"least_angstrom": 3.09, "mean_angstrom": 3.27, "film_atoms": 7, "film_atoms_near_the_least": 5, "near_means_within_angstrom": 0.35}}, "in_the_top_angstrom_of_a_cell_of_the_bare_face": "2 O and 1 Ti", "area_angstrom2": 121.5, "film_principal_strains": [0.0398, 0.0291], "angle_as_laid_between_film_shortest_in_plane_bond_and_face_shortest_repeat_degrees": 0.0, "k_mesh": [4, 2, 1], "electron_barrier_with_HSE06_edges_eV": 1.11, "ceramic_HSE06_gap_on_its_mesh_eV": 3.35, "barrier_range_over_the_middle_atoms_eV": 0.28, "barrier_definition": "The bulk's HSE06 conduction edge, lined up on the electrostatic potential at the slab's middle atoms, less the slab's r²SCAN+rVV10 Fermi level. The range is the span of those atoms' line-ups. That span is between single sites of a thin, relaxed slab, and isn't the mean's error. In 173 test designs the innermost atoms alone moved the mean by at most about 0.25 eV.", "crystals": ["Sb is indexed in R-3m, with a = 4.328 Å, c = 11.344 Å, as DFT relaxed it. It started from the Crystallography Open Database's entry 9009655, which PET-MAD relaxed first."], "structure_relaxed_by_PET_MAD": {"cell_angstrom": [[-7.794, 0.0, 0.0], [-3.897, -15.588, 0.0], [0.0, 0.0, 33.012]], "elements": ["Sr", "Sr", "Sr", "Sr", "Sr", "Sr", "Sr", "Sr", "O", "O", "O", "O", "O", "O", "O", "O", "Ti", "Ti", "Ti", "Ti", "Ti", "Ti", "Ti", "Ti", "O", "O", "O", "O", "O", "O", "O", "O", "O", "O", "O", "O", "O", "O", "O", "O", "Sr", "Sr", "Sr", "Sr", "Sr", "Sr", "Sr", "Sr", "O", "O", "O", "O", "O", "O", "O", "O", "Ti", "Ti", "Ti", "Ti", "Ti", "Ti", "Ti", "Ti", "O", "O", "O", "O", "O", "O", "O", "O", "O", "O", "O", "O", "O", "O", "O", "O", "Sr", "Sr", "Sr", "Sr", "Sr", "Sr", "Sr", "Sr", "O", "O", "O", "O", "O", "O", "O", "O", "Ti", "Ti", "Ti", "Ti", "Ti", "Ti", "Ti", "Ti", "O", "O", "O", "O", "O", "O", "O", "O", "O", "O", "O", "O", "O", "O", "O", "O", "Sb", "Sb", "Sb", "Sb", "Sb", "Sb", "Sb", "Sb", "Sb", "Sb", "Sb", "Sb", "Sb", "Sb", "Sb", "Sb", "Sb", "Sb", "Sb", "Sb", "Sb", "Sb", "Sb", "Sb", "Sb", "Sb", "Sb", "Sb", "Sb", "Sb", "Sb", "Sb", "Sb", "Sb", "Sb", "Sb", "Sb", "Sb", "Sb", "Sb", "Sb", "Sb"], "positions_angstrom": [[-7.793, -11.69, 5.688], [-7.793, -7.793, 5.688], [-7.793, -3.896, 5.688], [-3.896, -11.69, 5.688], [-3.896, -7.793, 5.688], [-3.896, -3.896, 5.688], [-7.793, -15.587, 5.688], [-11.69, -15.587, 5.688], [-5.846, -9.743, 5.5], [-5.846, -5.846, 5.5], [-5.846, -1.949, 5.5], [-9.743, -9.743, 5.5], [-1.949, -5.846, 5.5], [-1.949, -1.949, 5.5], [-5.846, -13.64, 5.5], [-9.743, -13.64, 5.5], [-5.844, -9.742, 7.4], [-5.844, -5.845, 7.4], [-5.844, -1.948, 7.4], [-9.741, -9.742, 7.4], [-1.947, -5.845, 7.4], [-1.947, -1.948, 7.4], [-5.844, -13.639, 7.4], [-9.741, -13.639, 7.4], [-7.794, -9.742, 7.446], [-7.794, -5.845, 7.446], [-7.794, -1.948, 7.446], [-3.897, -9.742, 7.446], [-3.897, -5.845, 7.446], [-3.897, -1.948, 7.446], [-7.794, -13.639, 7.446], [-3.897, -13.639, 7.446], [-5.844, -11.691, 7.447], [-5.844, -7.794, 7.447], [-5.844, -3.897, 7.447], [-9.741, -11.691, 7.447], [-9.741, -7.794, 7.447], [-1.947, -3.897, 7.447], [-5.844, -15.588, 7.447], [-9.741, -15.588, 7.447], [-7.794, -11.691, 9.417], [-7.794, -7.794, 9.417], [-7.794, -3.897, 9.417], [-3.897, -11.691, 9.417], [-3.897, -7.794, 9.417], [-3.897, -3.897, 9.417], [-3.897, 0.0, 9.417], [0.0, 0.0, 9.417], [-5.846, -9.743, 9.417], [-5.846, -5.846, 9.417], [-5.846, -1.949, 9.417], [-9.743, -9.743, 9.417], [-1.949, -5.846, 9.417], [-1.949, -1.949, 9.417], [-5.846, -13.64, 9.417], [-9.743, -13.64, 9.417], [-5.828, -9.777, 11.339], [-5.828, -5.88, 11.344], [-5.828, -1.979, 11.346], [-9.724, -9.769, 11.341], [-1.93, -5.874, 11.334], [-1.929, -1.981, 11.329], [-5.826, -13.674, 11.331], [-9.725, -13.666, 11.345], [-7.807, -9.722, 11.363], [-7.806, -5.826, 11.366], [-7.805, -1.929, 11.364], [-3.909, -9.723, 11.368], [-3.91, -5.826, 11.363], [-3.911, -1.926, 11.361], [-7.808, -13.62, 11.363], [-3.908, -13.617, 11.366], [-5.86, -11.672, 11.362], [-5.859, -7.776, 11.367], [-5.859, -3.88, 11.371], [-9.756, -11.674, 11.367], [-1.963, -7.778, 11.362], [-1.963, -3.88, 11.352], [-1.961, 0.018, 11.352], [-5.862, 0.018, 11.372], [-7.785, -11.716, 13.411], [-7.772, -7.822, 13.421], [-7.76, -3.924, 13.422], [-3.866, -11.718, 13.418], [-3.878, -7.825, 13.415], [-3.89, -3.926, 13.41], [-3.894, -0.027, 13.406], [-7.757, -0.027, 13.419], [-5.868, -9.719, 13.326], [-5.86, -5.827, 13.337], [-5.859, -1.93, 13.34], [-9.756, -9.728, 13.331], [-1.968, -5.826, 13.312], [-1.97, -1.929, 13.301], [-5.866, -13.621, 13.308], [-9.757, -13.618, 13.339], [-5.796, -9.81, 15.176], [-5.79, -5.917, 15.201], [-5.789, -2.016, 15.211], [-9.69, -9.796, 15.19], [-1.9, -5.893, 15.154], [-1.902, -1.996, 15.135], [-5.799, -13.697, 15.143], [-9.687, -13.7, 15.207], [-7.838, -9.706, 15.292], [-7.846, -5.806, 15.284], [-7.851, -1.909, 15.281], [-3.949, -9.707, 15.284], [-3.941, -5.806, 15.291], [-3.936, -1.91, 15.291], [-7.832, -13.602, 15.29], [-3.954, -13.606, 15.282], [-5.887, -11.664, 15.218], [-5.885, -7.76, 15.263], [-5.885, -3.855, 15.284], [-9.785, -11.636, 15.28], [-1.993, -7.741, 15.237], [-1.995, -3.851, 15.206], [-5.893, -15.555, 15.199], [-9.782, -15.538, 15.287], [-9.762, -8.731, 18.407], [-5.884, -6.382, 18.442], [-9.754, -4.245, 18.436], [-9.78, -13.153, 18.434], [-13.659, -10.811, 18.425], [-9.79, -17.562, 18.454], [-13.65, -15.315, 18.443], [-7.186, -8.633, 19.856], [-11.079, -6.465, 19.84], [-7.184, -4.195, 19.888], [-7.183, -13.084, 19.84], [-11.077, -10.905, 19.858], [-14.982, -17.572, 19.847], [-11.076, -15.341, 19.889], [-12.396, -8.662, 22.22], [-8.498, -6.435, 22.22], [-4.601, -4.208, 22.22], [-12.396, -13.116, 22.22], [-8.498, -10.889, 22.22], [-12.396, -17.57, 22.22], [-8.498, -15.343, 22.22], [-9.798, -8.662, 23.73], [-5.9, -6.435, 23.73], [-9.798, -4.208, 23.73], [-9.798, -13.116, 23.73], [-13.695, -10.889, 23.73], [-9.798, -17.57, 23.73], [-13.695, -15.343, 23.73], [-7.2, -8.662, 26.001], [-11.096, -6.435, 26.001], [-7.2, -4.208, 26.001], [-7.2, -13.116, 26.001], [-11.096, -10.889, 26.001], [-14.994, -17.57, 26.001], [-11.096, -15.343, 26.001], [-12.396, -8.662, 27.512], [-8.498, -6.435, 27.512], [-4.601, -4.208, 27.512], [-12.396, -13.116, 27.512], [-8.498, -10.889, 27.512], [-12.396, -17.57, 27.512], [-8.498, -15.343, 27.512]]}, "structure_relaxed_by_DFT": {"cell_angstrom": [[-7.794, 0.0, 0.0], [-3.897, -15.588, 0.0], [0.0, 0.0, 33.012]], "elements": ["Sr", "Sr", "Sr", "Sr", "Sr", "Sr", "Sr", "Sr", "O", "O", "O", "O", "O", "O", "O", "O", "Ti", "Ti", "Ti", "Ti", "Ti", "Ti", "Ti", "Ti", "O", "O", "O", "O", "O", "O", "O", "O", "O", "O", "O", "O", "O", "O", "O", "O", "Sr", "Sr", "Sr", "Sr", "Sr", "Sr", "Sr", "Sr", "O", "O", "O", "O", "O", "O", "O", "O", "Ti", "Ti", "Ti", "Ti", "Ti", "Ti", "Ti", "Ti", "O", "O", "O", "O", "O", "O", "O", "O", "O", "O", "O", "O", "O", "O", "O", "O", "Sr", "Sr", "Sr", "Sr", "Sr", "Sr", "Sr", "Sr", "O", "O", "O", "O", "O", "O", "O", "O", "Ti", "Ti", "Ti", "Ti", "Ti", "Ti", "Ti", "Ti", "O", "O", "O", "O", "O", "O", "O", "O", "O", "O", "O", "O", "O", "O", "O", "O", "Sb", "Sb", "Sb", "Sb", "Sb", "Sb", "Sb", "Sb", "Sb", "Sb", "Sb", "Sb", "Sb", "Sb", "Sb", "Sb", "Sb", "Sb", "Sb", "Sb", "Sb", "Sb", "Sb", "Sb", "Sb", "Sb", "Sb", "Sb", "Sb", "Sb", "Sb", "Sb", "Sb", "Sb", "Sb", "Sb", "Sb", "Sb", "Sb", "Sb", "Sb", "Sb"], "positions_angstrom": [[-7.793, -11.69, 5.688], [-7.793, -7.793, 5.688], [-7.793, -3.896, 5.688], [-3.896, -11.69, 5.688], [-3.896, -7.793, 5.688], [-3.896, -3.896, 5.688], [-7.793, -15.587, 5.688], [-11.69, -15.587, 5.688], [-5.846, -9.743, 5.5], [-5.846, -5.846, 5.5], [-5.846, -1.949, 5.5], [-9.743, -9.743, 5.5], [-1.949, -5.846, 5.5], [-1.949, -1.949, 5.5], [-5.846, -13.64, 5.5], [-9.743, -13.64, 5.5], [-5.844, -9.742, 7.4], [-5.844, -5.845, 7.4], [-5.844, -1.948, 7.4], [-9.741, -9.742, 7.4], [-1.947, -5.845, 7.4], [-1.947, -1.948, 7.4], [-5.844, -13.639, 7.4], [-9.741, -13.639, 7.4], [-7.794, -9.742, 7.446], [-7.794, -5.845, 7.446], [-7.794, -1.948, 7.446], [-3.897, -9.742, 7.446], [-3.897, -5.845, 7.446], [-3.897, -1.948, 7.446], [-7.794, -13.639, 7.446], [-3.897, -13.639, 7.446], [-5.844, -11.691, 7.447], [-5.844, -7.794, 7.447], [-5.844, -3.897, 7.447], [-9.741, -11.691, 7.447], [-9.741, -7.794, 7.447], [-1.947, -3.897, 7.447], [-5.844, -15.588, 7.447], [-9.741, -15.588, 7.447], [-7.794, -11.691, 9.417], [-7.794, -7.794, 9.417], [-7.794, -3.897, 9.417], [-3.897, -11.691, 9.417], [-3.897, -7.794, 9.417], [-3.897, -3.897, 9.417], [-3.897, 0.0, 9.417], [0.0, 0.0, 9.417], [-5.846, -9.743, 9.417], [-5.846, -5.846, 9.417], [-5.846, -1.949, 9.417], [-9.743, -9.743, 9.417], [-1.949, -5.846, 9.417], [-1.949, -1.949, 9.417], [-5.846, -13.64, 9.417], [-9.743, -13.64, 9.417], [-5.823, -9.768, 11.331], [-5.825, -5.871, 11.336], [-5.826, -1.971, 11.338], [-9.72, -9.76, 11.335], [-1.926, -5.864, 11.326], [-1.926, -1.97, 11.32], [-5.823, -13.663, 11.323], [-9.722, -13.659, 11.338], [-7.805, -9.729, 11.359], [-7.805, -5.832, 11.355], [-7.804, -1.935, 11.35], [-3.908, -9.729, 11.359], [-3.909, -5.832, 11.359], [-3.909, -1.935, 11.358], [-7.806, -13.626, 11.359], [-3.907, -13.625, 11.354], [-5.86, -11.678, 11.349], [-5.86, -7.782, 11.356], [-5.859, -3.886, 11.36], [-9.756, -11.68, 11.358], [-1.963, -7.784, 11.352], [-1.963, -3.887, 11.344], [-1.963, 0.012, 11.343], [-5.859, 0.012, 11.361], [-7.786, -11.713, 13.402], [-7.774, -7.818, 13.409], [-7.763, -3.92, 13.409], [-3.865, -11.714, 13.409], [-3.876, -7.82, 13.405], [-3.889, -3.923, 13.396], [-3.895, -0.024, 13.394], [-7.758, -0.022, 13.408], [-5.861, -9.723, 13.315], [-5.864, -5.828, 13.325], [-5.867, -1.931, 13.328], [-9.758, -9.725, 13.322], [-1.961, -5.828, 13.304], [-1.959, -1.931, 13.289], [-5.857, -13.62, 13.297], [-9.761, -13.621, 13.329], [-5.793, -9.794, 15.161], [-5.789, -5.907, 15.186], [-5.789, -2.017, 15.196], [-9.687, -9.8, 15.177], [-1.898, -5.889, 15.14], [-1.902, -1.984, 15.114], [-5.798, -13.679, 15.126], [-9.685, -13.708, 15.195], [-7.831, -9.71, 15.275], [-7.841, -5.808, 15.274], [-7.848, -1.916, 15.273], [-3.945, -9.713, 15.275], [-3.937, -5.812, 15.272], [-3.932, -1.917, 15.266], [-7.827, -13.611, 15.271], [-3.951, -13.613, 15.274], [-5.884, -11.677, 15.178], [-5.88, -7.774, 15.226], [-5.88, -3.866, 15.256], [-9.779, -11.638, 15.245], [-1.988, -7.736, 15.202], [-1.993, -3.85, 15.16], [-5.89, -15.563, 15.148], [-9.777, -15.545, 15.262], [-9.768, -8.716, 18.235], [-5.885, -6.394, 18.277], [-9.747, -4.249, 18.222], [-9.783, -13.137, 18.269], [-13.663, -10.827, 18.251], [-9.788, -17.558, 18.287], [-13.643, -15.311, 18.233], [-7.195, -8.635, 19.708], [-11.083, -6.461, 19.686], [-7.187, -4.194, 19.726], [-7.188, -13.086, 19.686], [-11.086, -10.9, 19.709], [-14.974, -17.572, 19.67], [-11.08, -15.336, 19.729], [-12.373, -8.66, 21.93], [-8.476, -6.433, 21.93], [-4.579, -4.206, 21.93], [-12.373, -13.114, 21.93], [-8.476, -10.887, 21.93], [-12.373, -17.568, 21.93], [-8.476, -15.341, 21.93], [-9.775, -8.66, 23.441], [-5.878, -6.433, 23.441], [-9.775, -4.206, 23.441], [-9.775, -13.114, 23.441], [-13.672, -10.887, 23.441], [-9.775, -17.568, 23.441], [-13.672, -15.341, 23.441], [-7.177, -8.66, 25.712], [-11.074, -6.434, 25.712], [-7.177, -4.207, 25.712], [-7.177, -13.114, 25.712], [-11.074, -10.887, 25.712], [-14.971, -17.568, 25.712], [-11.074, -15.341, 25.712], [-12.373, -8.66, 27.222], [-8.476, -6.433, 27.222], [-4.579, -4.206, 27.222], [-12.373, -13.114, 27.222], [-8.476, -10.887, 27.222], [-12.373, -17.568, 27.222], [-8.476, -15.341, 27.222]]}, "notes_on_the_results": {"warnings": ["To fit the cell, the film's area is enlarged by over 5%. The metal's surface energy is that strained film's. The comparison with measurements used unstrained ones, so it doesn't test this one.", "The work to part, the contact angle and any cap on the work of adhesion are the strained film's too. A thick film or a drop would shed the strain, and its values would need a less strained cell."]}, "run_times": ["search of a film's placings with PET-MAD (162 atoms): 120 s on 16 vCPUs (Intel Xeon).", "r²SCAN+rVV10 relaxation of a slab, 5 runs (42 to 162 atoms): 95 to 737 s each on 16 vCPUs (AMD EPYC, Intel Xeon).", "r²SCAN+rVV10 relaxation of a joined cell (162 atoms): 333 s on 32 vCPUs (Intel Xeon).", "r²SCAN+rVV10 relaxation of a bare slab, 2 runs (120 atoms): 241 to 587 s each on 16 vCPUs (Intel Xeon).", "r²SCAN+rVV10 relaxation of a bare film in the DFT code, 2 runs (42 atoms): 62 to 94 s each on 16 vCPUs (AMD EPYC).", "r²SCAN+rVV10 single point of a crystal (5 atoms): 5 s on 16 vCPUs (Intel Xeon).", "HSE06 single point of a crystal (5 atoms): 11 s on 16 vCPUs (Intel Xeon).", "r²SCAN+rVV10 single point of a joined cell (162 atoms): 234 s on 32 vCPUs (Intel Xeon).", "r²SCAN+rVV10 relaxation of a metal's crystal and slab, 4 runs (2 to 8 atoms): 15 to 38 s each on 16 vCPUs (AMD EPYC, Intel Xeon)."]}